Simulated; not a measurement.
{"formula": "CrCl2", "space_group": "P2_1/c", "property": "Bader charges", "method": {"name": "r²SCAN+U (U = 1 eV on Cr), with Bader's analysis of the density", "program": "our DFT code", "known_error": "In our tests on over 100 crystals, our DFT code's and VASP's mean charges of an element differed by 0.01 e in the median, and by about 0.3 e at most, in perchlorates, where our DFT code's match a calculation with all the electrons."}, "notes": ["A Bader charge is not an oxidation state: in a salt it's usually smaller, and in an alloy it also counts how the atoms share the space.", "Our own script averages the atoms' charges, and gives any maximum of the density on a bond between two like atoms of a non-metal or metalloid to those atoms.", "The remaining notes are on the crystal's structure and ground state.", "In our tests on five chlorides and bromides, the gap in r²SCAN with a U was up to 1.5 eV too narrow.", "r²SCAN+U can choose the wrong magnetic order, or give one to a crystal that really has none.", "With a U, an order of the d orbitals can distort a crystal far more than it really does."], "caution": "The crystal's structure or ground state is in some doubt; see the notes after the results.", "structure": {"cell": {"a": 3.472, "b": 6.046, "c": 7.521, "beta": 116.86}, "sites": [["Cr", "2a", 0, 0, 0], ["Cl", "4e", 0.3632, 0.2235, 0.8607]], "relaxed_in": "r²SCAN+U (U = 1 eV on Cr)", "starting_structure": "a calculated one from the Open Quantum Materials Database"}, "values": {"mean_charges_e": {"Cr": 1.38, "Cl": -0.69}, "mean_basin_volumes_Å3": {"Cr": 12.2, "Cl": 29.0}}, "ground_state": {"method": "r²SCAN+U", "program": "our DFT code", "energy_above_hull_meV_per_atom": 0, "magnetic_order": "antiferromagnetic"}, "notes_on_the_results": {"notes": ["The remaining notes are on the crystal's structure and ground state.", "The crystal's relaxation began in space group P4_2/mnm with 6 atoms in the primitive cell, and didn't keep that symmetry.", "The lowest calculated mixture of competing phases rests on the fitted energy of Cr, with which that metal's compounds are usually off by 0.1 eV for each of its atoms, and seldom by over 0.3. Alloys and other metal-rich compounds of Cr are left out in r²SCAN+U, and one of them might lower the mixture."]}, "run_times": {"this_property": ["Our DFT code, r²SCAN+U single point with Bader charges (12 atoms, 192 k-points, spin-polarised): 24 s on 16 vCPUs (Intel Xeon)."]}}